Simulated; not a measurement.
{"formula": "Ca2MgIr3Si4", "space_group": "P-4m2", "property": "plasma frequency and Fermi velocity", "method": {"name": "r²SCAN", "program": "The DFT code and BoltzTraP2 26.3.1", "known_error": "In our tests on 28 metals, its plasma frequencies missed the measured ones by 13% in the median and were mostly too high, most of all in the magnets Fe and FeSn, at 1.7 and 2.6 times the measured."}, "notes": ["BoltzTraP2 interpolated the bands from 288 irreducible k-points. The sums over the Fermi surface are at 300 K, without spin–orbit coupling. The plasma frequency is Drude's, unscreened. All electrons are taken to have one mean free path λ, which isn't calculated. Correlations that make electrons heavier are left out."], "structure": {"cell": {"a": 4.113, "c": 10.29}, "sites": [["Ca", "2g", 0, 0.5, 0.2582], ["Mg", "1a", 0, 0, 0], ["Ir", "1b", 0.5, 0.5, 0], ["Ir", "2g", 0, 0.5, 0.6228], ["Si", "1c", 0.5, 0.5, 0.5], ["Si", "1d", 0, 0, 0.5], ["Si", "2g", 0, 0.5, 0.855]], "relaxed_in": "r²SCAN", "starting_structure": "a calculated one from the Alexandria database"}, "values": {"plasma_frequency_eV": 4.32, "rms_fermi_velocity_1e5_m_per_s": 4.91, "resistivity_times_mean_free_path_1e-16_ohm_m2": 14.0, "lowest_plasma_frequency_eV": 2.97, "highest_plasma_frequency_eV": 4.85, "resistivity_times_mean_free_path_along_best_axis_1e-16_ohm_m2": 11.1, "resistivity_times_mean_free_path_along_worst_axis_1e-16_ohm_m2": 29.3}, "ground_state": {"method": "r²SCAN", "program": "dft", "energy_above_hull_meV_per_atom": 115, "magnetic_order": "none"}, "notes_on_the_results": {"notes": ["The plasma frequency is 4.85 eV in the ab plane and 2.97 along c, with a root mean square of 4.32. On their own k-mesh, these sums have 0.52 states per eV and atom at the Fermi level.", "The resistivity times λ is 11.1 × 10⁻¹⁶ Ω m² in the ab plane and 29.3 along c, with a harmonic mean of 14.0."]}, "run_times": {"this_property": ["r²SCAN single point with band energies (10 atoms, 256 k-points, bands at 50 k-points): 22 s on 4 vCPUs (AMD EPYC).", "r²SCAN single point with band energies, 4 runs (10 atoms, 256 k-points): from 10 s (bands at 126 k-points) to 17 s (bands at 320 k-points) on 16 vCPUs, summing to 50 s.", "BoltzTraP2, band interpolation and Boltzmann transport, 3 runs (10 atoms): from 4 s (8 bands, 288 irreducible k-points) to 5 s (8 bands, 126 irreducible k-points) on 4 vCPUs (Intel Xeon), summing to 14 s.", "Together these used 16 vCPU-minutes."]}}